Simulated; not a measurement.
{"formula": "AgAlSe2", "space_group": "I-42d", "property": "phonon-limited carrier mobility", "of": {"carriers": "electrons"}, "method": {"name": "Iterated Boltzmann equation with all phonons and electron–phonon matrix elements in PBEsol at the structure given, dipoles and quadrupoles included, on bands that our own script fitted to HSE06's, without spin–orbit coupling", "program": "ABINIT 10.8.3, and our DFT code for HSE06's bands", "known_error": "It leaves out defects, dopants and two-phonon scattering, and in our tests on ten mobilities it gave 0.7 to 3.2 times the measured value, and typically 1.7 times."}, "notes": ["The conductivity mass is the harmonic mean over three axes.", "Values without an axis are means over directions.", "The acoustic phonons' share is that of the resistivity's mean over directions, on the coarser mesh of wavevectors.", "The remaining notes are on the crystal's structure and ground state.", "r²SCAN puts Cu's and Ag's filled d levels too high, so such a compound's gap is typically 0.6 to 1.1 eV too narrow, and can close."], "caution": "Some of these results are doubtful; see the notes after them.", "structure": {"cell": {"a": 6.001, "c": 10.935}, "sites": [["Ag", "4a", 0, 0, 0], ["Al", "4b", 0, 0, 0.5], ["Se", "8d", 0.2875, 0.25, 0.125]], "relaxed_in": "r²SCAN", "starting_structure": "a measured one from the Crystallography Open Database"}, "values": {"drift_mobility_300K_cm2_per_V_s": 590, "drift_mobility_by_axis_300K_cm2_per_V_s": {"a": 570, "c": 640}, "weighted_mobility_300K_cm2_per_V_s": 41, "diffusion_coefficient_300K_cm2_per_s": 15, "momentum_relaxation_time_300K_fs": 60, "acoustic_branches_share_of_resistance_to_nearest_5_percent": 5, "conductivity_mass_300K_in_electron_masses": 0.18, "conductivity_mass_by_axis_300K_in_electron_masses": {"a": 0.18, "c": 0.17}, "density_of_states_mass_of_all_valleys_300K_in_electron_masses": 0.17, "effective_density_of_states_300K_1e19_per_cm3": 0.17, "modelled_seebeck_coefficient_at_1e18_per_cm3_300K_microvolt_per_K": -240, "modelled_highest_power_factor_300K_microwatt_per_cm_K2": 6.0, "electronic_permittivity": 5.9, "static_permittivity": 8.4, "highest_phonon_energy_meV": 48}, "ground_state": {"method": "r²SCAN", "program": "our DFT code", "energy_above_hull_meV_per_atom": 0, "magnetic_order": "none"}, "notes_on_the_results": {"notes": ["The electrons lie in one valley at Γ.", "The permittivities are PBEsol's, with its gap widened by 1.20 eV, as much as HSE06 widens it between PBEsol's edges. 1/ε∞ − 1/ε₀, together with the polar phonons' energy, sets how strongly those of long wavelength scatter. At shorter wavelengths the scattering keeps more of PBEsol's own screening.", "The Seebeck coefficient and the power factor are from a model with these carriers alone, in which the conductivity is a power of the energy, fitted to the Boltzmann equation's solution. The power factor is the highest within the doping that the model covers, at about 3 × 10¹⁸ per cm³. The model leaves out scattering by dopants, screening by their carriers, and phonon drag. In our tests on 19 samples of seven crystals, within the doping that it covers, it gave 0.3 to 1.4 times the measured Seebeck coefficients, and typically 0.8 times. It gave 1.2 to 6 times four measured power factors. With a third as many wavevectors the power factor is 9% higher.", "With PBEsol's own bands (conductivity mass 0.14 mₑ) and electronic permittivity (7.1), the mobility would be about 1.9 times as high. With a third as many wavevectors for the carriers, the mobility is 14% higher, so a finer mesh would probably lower it further. That is for the mean. The coarser mesh gives 660 in the basal plane and 710 along c.", "PBEsol's direct gap at the edge is only 1.11 eV, so it mixes the valence and conduction states too much, which tends to make the mobility too high."]}, "run_times": {"this_property": ["ABINIT, PBEsol search for band valleys with its ground state (8 atoms): 3.5 min on 32 vCPUs (AMD EPYC).", "ABINIT, PBEsol DFPT electron–phonon coupling with its ground state and iterative Boltzmann mobilities (8 atoms, 3×3×3 q-mesh, k-meshes up to 70×70×70 near the band edge): 63 min on 60 vCPUs (AMD EPYC)."]}}